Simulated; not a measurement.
{"material": "amorphous SiO₂/largely crystalline HfO₂ with an oxide layer of 75% Pb and 25% Sm", "family": "dipole layers between amorphous silica and largely crystalline hafnia", "design": {"dopant": "Pb", "codopant": "Sm", "share": 25}, "added_cations_1e14_per_cm2": {"Pb": 5.44, "Sm": 1.81}, "method": "Learned potentials made this structure. NEP89 quenched the two films, and PET-MAD relaxed them, and then, with every mass set to 25 u, melted the middle of the stack at 5000 K, held it at 3200 K for 4.5 ps, cooled it to 1400 K in 9 ps and then to 100 K, and relaxed it. r²SCAN in our DFT code at 500 eV (PAW, Γ point, dipole correction) then relaxed it for up to 12 steps, towards 0.12 eV/Å. Atoms tagged 0 stayed where the potentials put them, and those tagged 2 moved as one body. The undoped stacks' and crystalline oxides' values were calculated beforehand in our DFT code, with the same PAW files. A threshold shift is the vacuum step of a blank, which is the same stack with a layer of HfO₂, less this stack's. The learned potential is poor for open 4f shells, so it melted Y in place of Sm, and only the DFT relaxation tells the two apart. There Sm is trivalent, with its 4f electrons held in the core, so their levels are left out of the gap.", "check_against_measurements": "This method missed its check: for six elements, differences between mean shifts were 0.32 V off, where 0.25 was allowed and predicting no change gives 0.44. That supports a large change's direction, and not its size. The other quantities are unchecked. No measured shift was compared for Pb. No measured shift was compared for Sm.", "limits": "There is no silicon channel, gate metal or fixed charge, and the layer was put at the interface by hand. The potentials have no explicit long-range electrostatics. PET-MAD's energies favour large dipoles more than r²SCAN's do, so it probably exaggerates differences between layers. The slab's free faces can set its gap. The melt's height is fixed by an assumed volume for each oxide, which the added thickness mostly repeats.", "note": "This is one small glass. Its step scatters from glass to glass by 0.6 to 1.2 V, depending on the layer, so only the mean of many is a prediction. A state's shares are as our DFT code divides it among the atoms, and another division would give other shares.", "caution": "Some of these results are doubtful; see the notes after them.", "zero_of_the_shifts": "The blank only adds HfO₂ to HfO₂, which should shift nothing, yet its vacuum step lies 0.26 ± 0.05 V from that of the stack with no layer, for an unknown cause. So the zero of these shifts is unsure by about that much, and those from the blank were mostly more negative than the measured ones.", "threshold_shift_of_all_cells_V": {"mean": -0.701, "standard_error": 0.072, "cells": 126, "mean_from_the_stack_with_no_layer": -0.436}, "r2SCAN": {"vacuum_step_hafnia_less_silica_eV": -0.415, "slab_gap_eV": 2.956, "highest_filled_state_shares": {"O": 0.85, "Si": 0.01, "Hf": 0.03, "Pb": 0.11, "Sm": 0.0}, "lowest_empty_state_shares": {"O": 0.33, "Si": 0.03, "Hf": 0.01, "Pb": 0.63, "Sm": 0.0}, "threshold_shift_V": -1.047, "largest_force_left_eV_per_angstrom": 0.074, "dopants": {"Pb": {"effective_coordination_number": 3.41, "oxygen_bond_angstrom": 2.34, "share_of_its_oxygens_on_Si": 0.42, "share_of_its_oxygens_on_Hf": 0.58}, "Sm": {"effective_coordination_number": 5.78, "oxygen_bond_angstrom": 2.33, "share_of_its_oxygens_on_Si": 0.08, "share_of_its_oxygens_on_Hf": 0.92}}, "Si_O_Si_bridges": 44, "oxygens_on_one_Si": 8, "O_O_bonds": 0}, "structure_from_the_learned_potentials": {"cell_angstrom": [10.5, 10.5, 30.0], "elements": "O Si O O O O O O O O O O O Si Si Si O O Si Si O O O O Si Si O Si Si O Si O Si O O O O Si O Si Si O O O Si O O O O O Si O O O O O O O Si O Si O Si O O Si Si Si Si O O O Hf O O Hf Hf O O O O O O O O O O O O Hf O O O Hf O Hf O O O O O O Hf O Hf O O Hf Hf Hf O O Hf O O O Hf Hf O O O O Hf O Hf Hf O Hf O Hf O Hf O O Hf Hf O O O Hf O O O Hf O Pb Pb O O Pb O Sm Sm Pb O O O Pb O O Pb", "tags": "01100111000100001100110111110001100100111000001010010110000111100011001111121122222111212221111211212221112211212222112211212122112221122211121211111111111111111", "positions_angstrom": [[9.02, 7.674, 6.262], [7.595, 7.776, 13.722], [5.7, 6.208, 10.589], [6.569, 7.898, 8.872], [5.704, 0.952, 7.914], [1.051, 6.004, 10.562], [7.125, 6.32, 13.059], [2.553, 1.96, 9.578], [7.184, 9.766, 6.324], [5.627, 4.313, 5.696], [6.888, 3.154, 7.581], [1.358, 3.55, 11.496], [9.786, 10.264, 6.222], [10.114, 6.482, 6.6], [3.222, 9.884, 6.542], [6.782, 3.162, 5.952], [9.19, 7.574, 13.922], [3.32, 7.138, 10.861], [4.653, 4.762, 6.962], [9.652, 3.538, 6.237], [4.646, 6.085, 12.877], [0.872, 8.0, 12.542], [3.261, 10.345, 8.094], [5.807, 2.619, 9.997], [5.971, 5.162, 13.326], [2.516, 6.13, 9.897], [1.928, 10.05, 10.467], [0.12, 6.942, 13.528], [9.175, 4.836, 8.859], [6.327, 1.685, 5.462], [5.993, 0.391, 6.39], [6.969, 9.995, 10.351], [1.538, 7.9, 15.977], [0.166, 2.249, 6.095], [3.303, 5.57, 6.537], [0.321, 3.448, 16.533], [5.41, 5.811, 7.928], [2.508, 6.942, 6.954], [5.105, 8.671, 11.829], [5.442, 2.486, 11.591], [7.742, 8.764, 9.597], [2.224, 7.022, 8.547], [3.272, 8.268, 6.462], [9.987, 6.098, 8.192], [8.67, 9.215, 6.753], [1.891, 0.118, 5.921], [8.592, 7.948, 10.658], [4.352, 3.371, 7.798], [5.775, 0.923, 12.115], [10.084, 5.055, 5.79], [0.534, 0.724, 6.624], [9.657, 4.364, 10.339], [1.067, 7.062, 6.243], [3.984, 9.02, 17.485], [6.102, 3.724, 12.462], [8.748, 9.251, 8.374], [8.274, 3.358, 5.381], [9.363, 3.619, 7.82], [5.638, 2.512, 8.387], [3.834, 2.747, 11.7], [6.306, 9.862, 11.824], [5.903, 4.79, 14.884], [0.318, 4.795, 11.374], [4.597, 10.316, 5.822], [0.81, 0.624, 8.254], [6.348, 6.304, 9.128], [2.694, 3.169, 10.618], [4.766, 7.071, 11.583], [2.168, 0.381, 9.144], [7.698, 5.417, 9.123], [7.333, 9.204, 12.891], [3.075, 4.608, 9.849], [0.15, 7.758, 18.703], [1.902, 1.233, 17.632], [7.189, 0.843, 20.609], [1.956, 0.799, 24.187], [1.873, 10.244, 20.552], [9.286, 6.608, 19.855], [3.705, 7.198, 24.618], [3.705, 10.005, 24.559], [7.204, 10.007, 24.567], [7.207, 1.948, 24.617], [3.706, 4.755, 24.564], [8.744, 3.74, 18.809], [7.188, 3.47, 20.914], [7.118, 6.51, 17.649], [8.945, 4.802, 22.611], [4.31, 1.458, 16.206], [8.954, 7.523, 22.803], [8.954, 0.801, 24.189], [5.454, 10.05, 22.605], [8.859, 1.039, 18.645], [1.818, 9.119, 18.938], [5.551, 10.051, 20.402], [0.314, 0.985, 20.377], [1.956, 6.05, 24.191], [0.144, 8.952, 20.939], [6.949, 5.937, 20.536], [8.944, 10.05, 22.605], [2.394, 8.898, 15.068], [7.203, 4.758, 24.572], [5.454, 4.802, 22.61], [5.456, 0.8, 24.19], [5.581, 3.564, 18.724], [5.378, 4.636, 20.413], [3.615, 8.77, 20.949], [3.705, 1.946, 24.617], [0.206, 3.386, 23.091], [1.577, 4.965, 16.964], [2.096, 4.917, 20.455], [1.953, 4.797, 22.608], [10.397, 6.015, 17.59], [3.707, 8.635, 23.088], [1.956, 2.271, 22.799], [5.456, 7.523, 22.805], [1.953, 10.046, 22.604], [3.436, 7.799, 19.073], [8.827, 4.829, 20.516], [0.203, 10.005, 24.556], [0.206, 7.198, 24.617], [3.688, 0.58, 19.899], [0.957, 6.672, 14.925], [0.206, 8.635, 23.087], [1.857, 4.04, 18.695], [7.205, 3.391, 23.094], [9.017, 10.284, 20.407], [7.207, 7.199, 24.619], [3.706, 3.386, 23.091], [0.219, 3.966, 20.855], [7.188, 2.258, 19.061], [0.207, 1.946, 24.616], [8.954, 6.052, 24.194], [5.458, 2.273, 22.805], [7.322, 8.88, 20.988], [7.408, 7.484, 19.366], [5.456, 6.051, 24.195], [8.956, 2.274, 22.803], [0.204, 4.756, 24.562], [8.873, 8.921, 18.846], [3.774, 0.41, 17.803], [3.666, 3.678, 21.023], [1.955, 7.52, 22.801], [1.634, 6.729, 19.783], [7.205, 8.64, 23.091], [7.157, 2.33, 16.937], [2.031, 2.052, 15.516], [0.244, 8.345, 10.16], [3.097, 4.024, 16.039], [4.012, 5.907, 19.679], [2.461, 9.554, 12.956], [5.527, 8.311, 19.308], [5.237, 3.368, 16.479], [0.236, 2.4, 18.612], [7.624, 0.125, 16.84], [6.859, 8.039, 15.114], [0.322, 8.544, 16.802], [10.413, 5.461, 12.789], [8.646, 4.937, 16.691], [5.862, 0.523, 18.5], [2.392, 6.946, 17.075], [5.374, 7.019, 16.273]]}, "structure_after_r2SCAN": {"cell_angstrom": [10.5, 10.5, 30.0], "elements": "O Si O O O O O O O O O O O Si Si Si O O Si Si O O O O Si Si O Si Si O Si O Si O O O O Si O Si Si O O O Si O O O O O Si O O O O O O O Si O Si O Si O O Si Si Si Si O O O Hf O O Hf Hf O O O O O O O O O O O O Hf O O O Hf O Hf O O O O O O Hf O Hf O O Hf Hf Hf O O Hf O O O Hf Hf O O O O Hf O Hf Hf O Hf O Hf O Hf O O Hf Hf O O O Hf O O O Hf O Pb Pb O O Pb O Sm Sm Pb O O O Pb O O Pb", "tags": "01100111000100001100110111110001100100111000001010010110000111100011001111121122222111212221111211212221112211212222112211212122112221122211121211111111111111111", "positions_angstrom": [[9.02, 7.674, 6.262], [7.545, 7.784, 13.667], [5.655, 6.204, 10.561], [6.569, 7.898, 8.872], [5.704, 0.952, 7.914], [1.036, 5.994, 10.546], [7.108, 6.339, 12.959], [2.563, 1.962, 9.565], [7.184, 9.766, 6.324], [5.627, 4.313, 5.696], [6.888, 3.154, 7.581], [1.354, 3.542, 11.479], [9.786, 10.264, 6.222], [10.114, 6.482, 6.6], [3.222, 9.884, 6.542], [6.782, 3.162, 5.952], [9.131, 7.569, 13.903], [3.288, 7.155, 10.861], [4.653, 4.762, 6.962], [9.652, 3.538, 6.237], [4.626, 6.118, 12.849], [0.814, 7.978, 12.523], [3.261, 10.345, 8.094], [5.809, 2.618, 9.984], [5.96, 5.186, 13.249], [2.504, 6.131, 9.9], [1.929, 10.06, 10.469], [0.043, 6.916, 13.488], [9.175, 4.836, 8.859], [6.327, 1.685, 5.462], [5.993, 0.391, 6.39], [6.978, 10.013, 10.324], [1.386, 7.819, 15.946], [0.166, 2.249, 6.095], [3.303, 5.57, 6.537], [0.124, 3.383, 16.367], [5.41, 5.811, 7.928], [2.508, 6.942, 6.954], [5.114, 8.688, 11.777], [5.442, 2.499, 11.572], [7.74, 8.766, 9.592], [2.224, 7.022, 8.547], [3.272, 8.268, 6.462], [9.987, 6.098, 8.192], [8.67, 9.215, 6.753], [1.891, 0.118, 5.921], [8.58, 7.942, 10.65], [4.352, 3.371, 7.798], [5.786, 0.946, 12.098], [10.084, 5.055, 5.79], [0.534, 0.724, 6.624], [9.652, 4.333, 10.321], [1.067, 7.062, 6.243], [3.822, 8.892, 17.369], [6.113, 3.761, 12.377], [8.748, 9.251, 8.374], [8.274, 3.358, 5.381], [9.363, 3.619, 7.82], [5.638, 2.512, 8.387], [3.835, 2.748, 11.688], [6.306, 9.886, 11.793], [5.864, 4.784, 14.788], [0.305, 4.78, 11.354], [4.597, 10.316, 5.822], [0.81, 0.624, 8.254], [6.348, 6.304, 9.128], [2.696, 3.172, 10.609], [4.748, 7.097, 11.554], [2.168, 0.381, 9.144], [7.698, 5.417, 9.123], [7.339, 9.231, 12.85], [3.072, 4.613, 9.844], [-0.067, 7.629, 18.63], [1.704, 1.123, 17.454], [6.946, 0.704, 20.507], [1.716, 0.647, 24.06], [1.659, 10.078, 20.435], [9.057, 6.455, 19.725], [3.465, 7.046, 24.492], [3.464, 9.853, 24.433], [6.963, 9.855, 24.441], [6.966, 1.796, 24.491], [3.465, 4.603, 24.438], [8.497, 3.63, 18.678], [6.958, 3.321, 20.793], [6.872, 6.407, 17.514], [8.705, 4.65, 22.484], [4.102, 1.309, 16.038], [8.714, 7.371, 22.677], [8.714, 0.649, 24.063], [5.214, 9.898, 22.479], [8.628, 0.891, 18.567], [1.619, 8.982, 18.802], [5.314, 9.919, 20.285], [0.09, 0.809, 20.299], [1.715, 5.898, 24.065], [-0.084, 8.778, 20.791], [6.723, 5.79, 20.404], [8.704, 9.899, 22.479], [2.227, 8.859, 15.064], [6.963, 4.606, 24.446], [5.214, 4.65, 22.484], [5.216, 0.648, 24.064], [5.368, 3.424, 18.609], [5.146, 4.489, 20.298], [3.377, 8.64, 20.831], [3.465, 1.794, 24.491], [-0.034, 3.234, 22.965], [1.399, 4.864, 16.824], [1.883, 4.79, 20.332], [1.713, 4.645, 22.482], [10.215, 5.901, 17.468], [3.467, 8.484, 22.962], [1.716, 2.119, 22.673], [5.215, 7.371, 22.679], [1.712, 9.894, 22.478], [3.233, 7.657, 18.953], [8.582, 4.691, 20.397], [-0.037, 9.853, 24.43], [-0.034, 7.046, 24.491], [3.454, 0.438, 19.761], [0.88, 6.597, 14.861], [-0.034, 8.483, 22.961], [1.708, 3.957, 18.546], [6.965, 3.239, 22.968], [8.78, 10.129, 20.301], [6.966, 7.047, 24.493], [3.466, 3.235, 22.964], [-0.002, 3.818, 20.685], [6.959, 2.111, 18.953], [-0.033, 1.794, 24.49], [8.714, 5.9, 24.068], [5.217, 2.121, 22.679], [7.098, 8.736, 20.865], [7.179, 7.346, 19.246], [5.216, 5.899, 24.069], [8.715, 2.123, 22.677], [-0.036, 4.604, 24.436], [8.637, 8.781, 18.726], [3.563, 0.28, 17.65], [3.436, 3.536, 20.898], [1.715, 7.368, 22.675], [1.43, 6.606, 19.693], [6.965, 8.488, 22.965], [6.99, 2.165, 16.827], [1.808, 1.965, 15.364], [0.244, 8.365, 10.214], [2.877, 3.933, 15.838], [3.804, 5.772, 19.565], [2.443, 9.499, 13.002], [5.303, 8.177, 19.213], [5.068, 3.27, 16.327], [0.03, 2.296, 18.537], [7.428, -0.04, 16.752], [6.719, 8.033, 15.004], [0.13, 8.428, 16.724], [10.338, 5.446, 12.74], [8.473, 4.805, 16.572], [5.631, 0.405, 18.384], [2.236, 6.846, 17.015], [5.194, 6.978, 16.116]]}, "notes_on_the_results": {"known_limit": "Where our DFT code holds a lanthanide's 4f shell in the core, it uses pslibrary's PAW files with an added f projector. That projector was set by agreement with VASP, so a repeat in VASP isn't wholly independent. "}, "run_times": ["melt and quench of 2 cells with the learned potential PET-MAD, 64 runs (161 atoms): 2,015 to 6,331 s each on 4 vCPUs (AMD EPYC, Intel Xeon).", "r²SCAN relaxation in our DFT code, 127 runs (161 atoms): 126 to 974 s each on 16 vCPUs (AMD EPYC, Intel Xeon).", "HSE06 single point in our DFT code, 4 runs (161 atoms): 677 to 1,255 s each on 16 vCPUs (AMD EPYC, Intel Xeon)."]}